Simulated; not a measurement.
{"formula": "Ag2MgGeO4", "space_group": "I-4", "property": "point defect", "of": {"defect": "Ag vacancy", "site": ["Ag", "2c", 0, 0.5, 0.25]}, "method": {"name": "HSE06 supercell at one k-point, with the atoms held where r²SCAN left them after a search in PBEsol, and corrected for its size", "program": "VASP 6.6.1, with our DFT code for the band gap and the permittivities, and pydefect 0.10.1 for the correction", "known_error": "This sort of defect wasn't checked systematically, but donors' levels deeper than 0.1 eV were 0.3 eV from measured ones on average, and anion vacancies' 0.5 eV; it binds localised holes less deeply than our study in r²SCAN, by up to 2 eV in the widest gaps."}, "notes": ["Charges from +1 to −1 were calculated, in a supercell of 64 atoms whose images lie 10.1 Å apart. There, at one mean-value k-point, away from Γ, VASP relaxed nine defect structures with PBEsol, and then, with r²SCAN, the best at each charge that the defect held. A relaxation stops, often at its first step in the second functional, once it is predicted to gain under 4 meV more in the first or 8 meV in the second, and that gain is counted. One that runs out of steps may have up to 50 meV left. The size correction (after Kumagai and Oba) uses a static permittivity of 8.4 to 12.4 by axis. Of two sites it is on the one that is lowest at a charge of −1, by 0.15 eV in PBEsol. Its other charges were started only there, and on another site its levels may differ.", "The remaining notes are on the crystal's structure and ground state.", "r²SCAN puts Cu's and Ag's filled d levels too high, so such a compound's gap is typically 0.8 to 1.5 eV too narrow, and can close."], "caution": "Some of these results are doubtful; see the notes after them.", "structure": {"cell": {"a": 5.054, "c": 8.599}, "sites": [["Ag", "2a", 0, 0, 0], ["Ag", "2c", 0, 0.5, 0.25], ["Mg", "2b", 0, 0, 0.5], ["Ge", "2d", 0, 0.5, 0.75], ["O", "8g", 0.1624, 0.2665, 0.6324]], "relaxed_in": "r²SCAN", "starting_structure": "a calculated one from the Alexandria database"}, "values": {"host_band_gap_eV": 1.98, "stable_charges": [0, -1], "further_charges_may_be_stable": true, "transition_levels": [{"charges": "0/-1", "above_valence_band_eV": null, "below_conduction_band_eV": null}]}, "ground_state": {"method": "r²SCAN", "program": "our DFT code", "energy_above_hull_meV_per_atom": 42, "magnetic_order": "none"}, "notes_on_the_results": {"notes": ["VASP then ran HSE06 on two of the defect's structures and on the perfect cell, with the atoms held. Those are the states that were stable in r²SCAN or might become so, and the hybrid hasn't tested any other charge. The valence-band top is the perfect cell's highest level, moved by r²SCAN's step from its k-point to the true top, and the gap of 2.0 eV is HSE06's by our DFT code.", "As the Fermi level rises through the gap, the defect's charge goes from 0 to −1. (0/−1) isn't settled: at a charge of 0, the study in r²SCAN, with self-interaction taken out, traps its hole, and the hybrid binds it less than that study does, and by under 0.6 eV if at all, on a structure from that study. It isn't known whether the defect can turn positive.", "Counting from the valence-band top, the study from r²SCAN's energies, in the same gap, has (0/−1) at 1.03 eV. That study's energy at a charge of 0 isn't plain r²SCAN's, whose self-interaction tends to spread a carrier. The trapped hole's energy is taken from its orbital, as calculated in the same structure without that carrier.", "At a charge of −1, its 4 nearest O (at first 2.40 Å away) move about 0.1 Å outwards.", "With self-interaction taken out, the study in r²SCAN traps a hole 1.03 eV from the valence-band top, at a charge of 0. Methods can differ by half an eV or more on such a carrier, even on one structure.", "These further numbers aren't settled. A state at a charge of 0 isn't counted, since a carrier is bound less than in r²SCAN with its self-interaction taken out. If it is counted, then by HSE06's own states, at 0 and −1, (0/−1) lies 0.47 eV above the valence-band top.", "No starting structure put a second hole into the first one's distortion, so a state with two may lie lower than any here, which would deepen its level or add one."]}, "run_times": {"this_property": ["Our DFT code, r²SCAN single point (8 atoms, 75 k-points): 3 s on 4 vCPUs (AMD EPYC 9R05).", "Our DFT code, HSE06 single point with band energies (8 atoms, 128 k-points, bands at 1 k-point): 35 s on 16 vCPUs (Intel Xeon).", "Our DFT code, r²SCAN single point with band energies (8 atoms, 6×6×6 k-mesh, bands at 4 k-points): 6 s on 4 vCPUs (Intel Xeon 6975P-C).", "Our DFT code, r²SCAN DFPT Γ-point phonons, permittivity and Born charges with their ground state (8 atoms, 6×6×6 k-mesh, further k-points of its own for the field's response): 1.9 min on 4 vCPUs (AMD EPYC 9R45).", "pydefect, finite-size charge corrections, 15 runs: 2 to 4 s each on 4 vCPUs, summing to 37 s.", "Its runs, timed or not, include those on the perfect crystal, and the semilocal search for the defect's structures."]}}